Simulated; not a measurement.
{"formula": "MnInO3", "space_group": "P6_3cm", "property": "Bader charges", "method": {"name": "r²SCAN+U (U = 1.7 eV on Mn), with Bader's analysis of the density", "program": "our DFT code", "known_error": "In our tests on over 100 crystals, our DFT code's and VASP's mean charges of an element differed by 0.01 e in the median, and by about 0.3 e at most, in perchlorates, where our DFT code's match a calculation with all the electrons."}, "notes": ["A Bader charge is not an oxidation state: in a salt it's usually smaller, and in an alloy it also counts how the atoms share the space.", "Our own script averages the atoms' charges, and gives any maximum of the density on a bond between two like atoms of a non-metal or metalloid to those atoms.", "The remaining notes are on the crystal's structure and ground state.", "In our tests on oxides, the gap in r²SCAN with a U missed measured ones by 0.5 eV on average, and was about as often too wide as too narrow.", "r²SCAN+U can choose the wrong magnetic order, or give one to a crystal that really has none."], "caution": "The crystal's structure or ground state is in some doubt; see the notes after the results.", "values": {"mean_charges_e": {"Mn": 1.8, "In": 2.0, "O": -1.27}, "mean_basin_volumes_Å3": {"Mn": 8.9, "In": 11.4, "O": 12.5}}, "structure": {"cell": {"a": 5.912, "c": 11.479}, "sites": [["Mn", "6c", 0.3347, 0, 0], ["In", "2a", 0, 0, 0.2281], ["In", "4b", "1/3", "2/3", 0.2633], ["O", "2a", 0, 0, 0.0259], ["O", "4b", "1/3", "2/3", 0.4832], ["O", "6c", 0.3098, 0, 0.8348], ["O", "6c", 0.3589, 0, 0.1646]], "relaxed_in": "r²SCAN+U (U = 1.7 eV on Mn)", "starting_structure": "a calculated one from the Materials Project"}, "ground_state": {"method": "r²SCAN+U", "program": "our DFT code", "energy_above_hull_meV_per_atom": 0, "magnetic_order": "ferrimagnetic", "kind_of_order_is_decided_in_this_method": false}, "notes_on_the_results": {"notes": ["The remaining notes are on the crystal's structure and ground state.", "The magnetic order is undecided, since the lowest states are too close to rank with confidence."]}, "run_times": {"this_property": ["Our DFT code, r²SCAN+U single point with Bader charges (30 atoms, 192 k-points, spin-polarised): 2.1 min on 16 vCPUs (AMD EPYC)."]}}